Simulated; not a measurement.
{"formula": "C12H28O4P2S4", "space_group": "P-1", "property": "spin–orbit splittings at the band edges", "method": {"name": "r²SCAN with spin–orbit coupling", "program": "dft", "known_error": "In our tests on 11 semiconductors with no atom heavier than tellurium, r²SCAN's split-off energies were typically 5% under the measured ones (in Carrier and Wei, arXiv:cond-mat/0403409), while its gaps are usually too narrow, and its spin splittings have had only one test against measurement (Sakano et al., arXiv:1205.3005)."}, "notes": ["The bands, and so the gap, were made self-consistent with spin–orbit coupling, with no atom moved.", "The crystal has an inversion, which with time reversal keeps every level twofold, so no band's spins are split.", "Coordinates of k are in the reciprocal axes of the conventional cell.", "The remaining notes are on the crystal's structure and ground state.", "In a crystal of molecules, the gap in r²SCAN+rVV10 was typically 35 to 45% narrower than by G₀W₀ in our tests."], "values": {"r²SCAN_gap_without_the_coupling_eV": 3.29, "r²SCAN_gap_with_the_coupling_eV": 3.3, "valence_top_at": "zone-boundary point k = (0, 0, 0.5)", "conduction_bottom_at": "near k = (0.12, −0.17, 0.25)", "valence_spin_splitting_meV": 0, "valence_spin_splitting_coefficient_α_eV_Å": 0, "conduction_spin_splitting_meV": 0, "conduction_spin_splitting_coefficient_α_eV_Å": 0}, "structure": {"cell": {"a": 7.889, "b": 8.214, "c": 8.447, "alpha": 97.42, "beta": 111.36, "gamma": 94.64}, "sites": [["C", "2i", 0.1355, 0.0225, 0.3889], ["C", "2i", 0.1274, 0.4265, 0.8204], ["C", "2i", 0.2217, 0.6273, 0.6536], ["C", "2i", 0.2613, 0.2295, 0.2488], ["C", "2i", 0.2477, 0.5823, 0.828], ["C", "2i", 0.2634, 0.0595, 0.2982], ["H", "2i", -0.0052, 0.035, 0.3078], ["H", "2i", -0.0175, 0.4372, 0.7534], ["H", "2i", 0.0791, 0.6452, 0.5864], ["H", "2i", 0.1225, 0.2441, 0.1656], ["H", "2i", 0.1397, 0.8974, 0.4192], ["H", "2i", 0.1485, 0.4025, 0.9498], ["H", "2i", 0.1777, 0.1105, 0.5094], ["H", "2i", 0.1624, 0.3212, 0.7511], ["H", "2i", 0.2548, 0.5275, 0.5759], ["H", "2i", 0.3062, 0.3232, 0.3651], ["H", "2i", 0.3108, 0.7408, 0.666], ["H", "2i", 0.3539, 0.2503, 0.1818], ["H", "2i", 0.3925, 0.5733, 0.8995], ["H", "2i", 0.4036, 0.042, 0.3766], ["P", "2i", 0.3261, 0.806, 0.1107], ["O", "2i", 0.1964, 0.721, 0.9226], ["O", "2i", 0.201, 0.9379, 0.1366], ["S", "2i", 0.4194, 0.6697, 0.2844], ["S", "2i", 0.4391, 0.0706, 0.9022]], "relaxed_in": "r²SCAN+rVV10", "starting_structure": "a measured one from the Crystallography Open Database"}, "ground_state": {"method": "r²SCAN+rVV10", "program": "dft", "energy_above_hull_meV_per_atom": 67, "magnetic_order": "none"}, "notes_on_the_results": {"notes": ["Without the coupling, neither edge is a threefold level that lies clear of the other bands, so no split-off energy is given.", "The remaining notes are on the crystal's structure and ground state.", "Its volume ends 5% smaller than in the measured structure from which it began. The calculation leaves out thermal and zero-point expansion."]}, "run_times": {"this_property": ["r²SCAN single point, 2 runs (50 atoms): 11 s (3×3×3 k-mesh) and 26 s (96 k-points) on 16 vCPUs (Intel Xeon).", "r²SCAN single point with band energies, 2 runs (50 atoms, 3×3×3 k-mesh): 7 s (bands at 40 k-points) and 25 s (bands at 108 k-points) on 16 vCPUs.", "r²SCAN+SOC single point with band energies (50 atoms, 3×3×3 k-mesh, with a search for the band edges over many further k-points): 13 s on 16 vCPUs (AMD EPYC).", "Together these used 22 vCPU-minutes."]}}